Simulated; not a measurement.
{"title": "HF breaking the Si–N back bond of (*N)₂SiF₂, on amorphous Si₃N₄ with 4.3 NH₂ and 4.3 NH per nm² (after 1 HF), at site 2", "sort": "cleavage of a back bond", "process": "chemical etching, by neutral molecules or atoms in a vacuum, with no ions, light or solvent", "equation": "(*N)₂SiF₂ + HF(g) → (*N)SiF₃ + *NH", "notation": "A star marks an atom that is bound to the rest of the solid, a dot a dangling bond, and (g) one molecule or atom in the gas.", "surface": "amorphous Si₃N₄ with 4.3 NH₂ and 4.3 NH per nm². On the reacting Si atom, F took the place of NH₂. The surface had already been through (*N)₂(*NH)SiF + HF(g) → (*N)₂SiF₂ + *NH₂. Each earlier step gave the lowest such product that a search found, whatever its barrier. The reacting atom also has a dative bond to *NH, which the step's equation leaves out. The values are those of this slab's site 2 alone, and a glass's other sites can differ widely, even with the same formula.", "molecules": ["HF, hydrogen fluoride"], "series": [{"series": "A molecule breaks one of a surface atom's bonds (the proton's relay: none; the surface: amorphous Si₃N₄ with 4.3 NH₂ and 4.3 NH per nm²; the site: 2; the bond: to *N (a back bond); the atom's end groups: F₂; the atom's bonds to the solid: 2; the earlier steps: 1 × HF)", "what_changes": "the etchant", "here": "HF"}, {"series": "A molecule breaks one of a surface atom's bonds (the etchant: HF; the surface: amorphous Si₃N₄ with 4.3 NH₂ and 4.3 NH per nm²; the site: 2; the bond: to *N (a back bond); the atom's end groups: F₂; the atom's bonds to the solid: 2; the earlier steps: 1 × HF)", "what_changes": "the proton's relay", "here": "none"}, {"series": "A molecule breaks one of a surface atom's bonds (the etchant: HF; the proton's relay: none; the atom's end groups: F₂; the atom's bonds to the solid: 2; the earlier steps: 1 × HF; the kind of bond: one to the solid)", "what_changes": "the surface and its site, and where an atom has unlike bonds the one that breaks", "here": "amorphous Si₃N₄ with 4.3 NH₂ and 4.3 NH per nm²; site 2; (*N)₂SiF₂; bond to *N (a back bond)"}, {"series": "A molecule breaks one of a surface atom's bonds (the etchant: HF; the proton's relay: none; the surface: amorphous Si₃N₄ with 4.3 NH₂ and 4.3 NH per nm²; the site: 2; the atom's end groups at first: F; the kind of bond: one to the solid; the earlier steps' gas: HF)", "what_changes": "the number of earlier steps on that atom, and where an atom has unlike bonds the one that breaks", "here": "1, (*N)₂SiF₂, bond to *N (a back bond)"}], "method": {"slab": "The slab was cut from a glass that learned NEP potentials quenched from the melt, and that r²SCAN+rVV10 relaxed to zero stress. Its lower part is held, and the cut bonds there are capped with H. The learned PET-MAD-S 1.6 annealed both the glass and the slab's top, and r²SCAN+rVV10 then chose among several forms. For this record DFT relaxed all but the 39 held atoms of the slab's 105 (Si₃₁N₄₅H₂₇F₂), in a periodic cell of 10.73 by 10.87 Å at 87° (1.16 nm²) that is 22.5 Å high. The cell's sides and the held atoms' places were set beforehand, with our DFT code, another plane-wave PAW code.", "dft": "Plane-wave PAW DFT in VASP 6.6.1, with a cutoff of 500 eV, the Γ point alone, Gaussian smearing of 0.01 eV and a dipole correction. Each gas is one molecule in a box, at the same cutoff. The PAW datasets are VASP's F_GW_new, H_GW, N_GW_new and Si, whose projectors are applied in real space on slabs. Structures were converged on r²SCAN+rVV10's own forces, to 0.03 eV/Å unless a doubt says otherwise, by our optimiser, in which a learned potential only chooses the next point. Each energy is then a single point from a fresh start, with its total moment held at a whole number. Where a closed shell on a slab had orbitals that polarise easily, or a narrow gap, a start with opposed moments was tried too, and a triplet if that won, if the gap was narrow or, in r²SCAN+rVV10, if one atom had filled and empty levels close together. A molecule with a small gap was tried at other total moments. Other methods began from r²SCAN+rVV10's moments, and on a slab kept an open shell's total. The lowest state is given, and that search can miss a lower one. The values in HSE06-D3(BJ), rev-vdW-DF2 and RPBE are such single points on r²SCAN+rVV10's structures, and not those methods' own minima or saddles. RPBE has no dispersion term, so can put a state that dispersion binds, as it does a large adsorbed molecule, far too high. Short launches in RPBE start each run, seed its spins, and print the charges of r²SCAN+rVV10's orbitals, which they then hold still. Their energies and forces, of which VASP can warn, aren't used. HSE06's exact exchange is on VASP's coarser grid (PRECFOCK = Fast), which by an estimate puts about 1% of such cases off by 0.02 to 0.05 eV, or over 10% of a small value.", "search": "Paths were searched with the potential PET-MAD (PET-MAD-S 1.6, learned from r²SCAN without spin), with D3(BJ) added. From 2 choices of reacting atoms it relaxed 240 poses with the bonds half made, tried to climb from 40 of them to saddles, and drove the bonds from 78 other starts, and found 0 paths. A path, or another reaction altogether, may exist. Beside those counts, a second search from 34 new starts, with another learned potential, offered DFT no further path.", "zero_point_terms": "They are harmonic, from the vibrations of 11 atoms at and around the reacting bonds, with all the others held. DFT's are from central differences of 0.03 Å, which soften the turning of an X–H, so that a free H₂'s or HF's reads up to about 200i cm⁻¹. "}, "known_errors": ["Where 17 saddles from the same search were set against experiments, mostly for small molecules on silicon and metals, r²SCAN+rVV10's energy from the gas was off by 0.38 eV on average (70% of their mean size), and too low in 16. Against seven measured activation energies of eliminations from silanes, halodisilanes and germanes in the gas, r²SCAN+rVV10 with zero-point terms was off by 0.18 eV on average (8%), and missed our mark on the changes between like reactions (0.28 eV off, or about 100% of their mean size). On those molecules ωB97M-V (7%) and CCSD(T) (5%) met our marks. The highest step of one atom's removal didn't predict the measured activation energies of eight whole etches of Si and SiO₂, and missed our mark. Three of those, all by halogens or their atoms, had a stage for which no path to a stable product was found, and the other five were off by 0.8 eV on average (about 80%). These checks, and any counts of repeated searches, are from calculations in our DFT code, another code. The quickest 26 of 28 steps that were searched afresh in both codes had the same sort of outcome, though in one a search found only a part of the path. Their r²SCAN+rVV10 barriers and other energies differed by a mean 0.018 eV (under 2%), and by at most 0.05 eV but for two reaction energies (0.13 and 0.28 eV), whose searches probably found different products. The other 2 weren't compared.", "In a random 44 steps with a whole barrier, a harder search from another seed moved that by a mean 0.04 eV (3%), and lowered no highest saddle by over 0.05 eV, but in two it found only a barrier 0.3 or 0.5 eV (5 or 48%) higher. Of eight with a partial or stray path, it lowered one by 1.05 eV (75% of those barriers' mean). Of 11 with no barrier, it gave a saddle in one. ", "Energies are electronic ones, extrapolated to no smearing, with no zero-point, thermal or entropy terms and no spin–orbit coupling. They hold for this slab and coverage, and the slab's size wasn't varied for this case.", "A surface that earlier steps prepared may not be in its lowest form. "], "doubts": ["This is one patch of 1.2 nm² of one glass, whose sites differ from each other and from other patches'. Its top has tetrahedra that share an edge, which may be unusually reactive."], "reacting_bonds": {"mechanism_searched": "The reacting Si atom gains F, and the N atom from which it parts gains H.", "where_the_product's_search_began": "directly", "bonds_to_form": ["Si62–F106", "N48–H107"], "bonds_to_break": ["F106–H107", "Si62–N48"]}, "outcome": "No path for this step was found, so the barrier is unknown. The search ended thus: “The search with the potential found no path.” The product is the lowest that a separate search with the potential found, relaxed by DFT. The last earlier step costs about 1 eV or more in r²SCAN+rVV10, and the values here include the relief of any strain that it left.", "values": [{"quantity": "barrier", "definition": "No path was found.", "eV": null}, {"quantity": "reaction energy", "definition": "The energy of the surface after the step less that of the reactants apart. It's negative where the step releases energy. In the surface after the step F106 lies 1.6 Å under Si62, where it may not get directly from the gas.", "eV": {"r²SCAN+rVV10": -1.02, "HSE06-D3(BJ)": -0.94, "rev-vdW-DF2": -0.65, "RPBE": -0.15}, "agreement": "The slab's 3 methods with dispersion agree on the sign, and span 0.37 eV, or 36% of r²SCAN+rVV10's value. RPBE, without dispersion, has the same sign as r²SCAN+rVV10.", "zero_point_term_to_add_eV": {"r²SCAN+rVV10": 0.21}}], "states": {"about": "All of these are r²SCAN+rVV10's, unless a key names another method. An atom's number is its place in the cell, and a bonded neighbour is any atom within about 1.3 times the sum of the covalent radii, which at a saddle can be a mere contact. Energies count from the surface before the step, with any arriving gas far away. Stiff vibrations are the harmonic ones above 1300 cm⁻¹, of the atoms around the reacting bonds alone. A slab's gap and edges are those of the whole thin slab at its k-points, surface states and underside included, so they aren't the material's own. Where a molecule has no bound empty level, its LUMO is a state of its box. The dipole is the whole cell's, and is positive where its positive end is on top. Bader's charges are from VASP's smooth valence density, in basins that critic2 found, and in tests lay up to 0.23 e from those of our DFT code (about 6% of Si's, and 10% of H's). ", "in_order": [{"state": "the surface before the step", "is": "a minimum", "lengths_Å": {"Si62–N48": 1.86}, "stiff_vibrations_per_cm": [3316], "bonded_neighbours_Å": {"N48": "Si31 1.75, Si62 1.86, Si61 1.93", "Si62": "F104 1.64, F103 1.68, N48 1.86, N56 1.96, N54 1.97"}, "bader_charges_e": {"N48": -2.22, "Si62": 3.12}, "gap_eV": {"r²SCAN+rVV10": 3.73, "HSE06-D3(BJ)": 4.63}, "band_edges_from_the_vacuum_eV": {"r²SCAN+rVV10": {"highest_filled": -5.22, "lowest_empty": -1.5}, "HSE06-D3(BJ)": {"highest_filled": -5.87, "lowest_empty": -1.24}}, "dipole_e_Å": -0.04}, {"state": "the arriving gas", "is": "a molecule of HF", "lengths_Å": {"F106–H107": 0.92}, "stiff_vibrations_per_cm": [4055], "bonded_neighbours_Å": {"F106": "H107 0.92", "H107": "F106 0.92"}, "bader_charges_e": {"F106": -0.77, "H107": 0.77}, "homo_lumo_gap_eV": {"r²SCAN+rVV10": 9.72, "HSE06-D3(BJ)": 10.73}}, {"state": "the surface after the step", "is": "a minimum", "energy_eV": -1.02, "lengths_Å": {"Si62–F106": 1.65, "N48–H107": 1.02, "F106–H107": 2.06, "Si62–N48": 3.25}, "stiff_vibrations_per_cm": [1337, 3182, 3342], "bonded_neighbours_Å": {"N48": "H107 1.02, Si61 1.70, Si31 1.71", "Si62": "F104 1.62, F103 1.64, F106 1.65, N54 1.79, N56 1.84", "F106": "Si62 1.65, Si31 2.06", "H107": "N48 1.02"}, "bader_charges_e": {"N48": -2.0, "Si62": 3.24, "F106": -0.89, "H107": 0.45, "sum over the atoms from the gas": -0.44}, "gap_eV": {"r²SCAN+rVV10": 4.18, "HSE06-D3(BJ)": 4.91}, "band_edges_from_the_vacuum_eV": {"r²SCAN+rVV10": {"highest_filled": -5.2, "lowest_empty": -1.02}, "HSE06-D3(BJ)": {"highest_filled": -5.86, "lowest_empty": -0.95}}, "dipole_e_Å": 0.05, "other_bonds_since_the_reactants": "Si31–F106 formed"}]}, "structures": {"about": "Positions in Å of the reacting groups and the atoms that hold them, with the vacuum along +z. The minima and saddles are r²SCAN+rVV10's. The slab is periodic in its plane, so two bonded atoms may be printed a cell apart.", "the surface before the step": "Si31 7.51 3.02 9.83; N48 7.68 2.48 11.49; N54 4.56 3.76 11.79; N56 4.70 1.37 12.22; Si61 9.39 2.79 12.32; Si62 6.10 2.73 12.44; F103 6.53 4.26 12.99; F104 6.28 2.22 13.98", "the surface after the step": "Si31 7.53 3.01 9.86; N48 8.34 2.40 11.23; N54 4.17 3.87 12.12; N56 4.39 1.37 12.42; Si61 9.63 2.77 12.27; Si62 5.49 2.82 12.73; F103 6.60 3.99 12.96; F104 5.55 2.48 14.31; F106 5.99 2.62 11.17; H107 7.76 1.86 11.87"}, "run_times": ["r²SCAN+rVV10 relaxation in VASP, with the learned potential PET-MAD choosing the steps (103 atoms): 428 s on 16 vCPUs (AMD EPYC).", "r²SCAN+rVV10 single point in VASP, after a rough start in RPBE, 7 runs (103 to 107 atoms): 136 to 235 s each on 32 vCPUs (AMD EPYC, Intel Xeon).", "search for the lowest product with the learned potential PET-MAD and D3(BJ), 2 runs (105 to 107 atoms): 634 to 783 s each on 16 vCPUs (AMD EPYC).", "r²SCAN+rVV10 relaxation in VASP, with the learned potential PET-MAD choosing the steps, 6 runs (103 to 107 atoms): 199 to 330 s each on 32 vCPUs (AMD EPYC).", "r²SCAN+rVV10 relaxation of a molecule in VASP, with the learned potential PET-MAD choosing the steps (2 atoms): 112 s on 8 vCPUs (AMD EPYC).", "r²SCAN+rVV10 single point of a molecule in VASP, after a rough start in RPBE (2 atoms): 94 s on 8 vCPUs (AMD EPYC).", "relaxations with the learned potential PET-MAD and D3(BJ) (105 atoms): 811 s on 8 vCPUs (AMD EPYC).", "search for the step's paths with the learned potential PET-MAD and D3(BJ), 2 runs (107 atoms): 10,628 to 19,066 s each on 16 vCPUs (AMD EPYC).", "starts for a second search with the learned potential PET-MAD and D3(BJ), 2 runs (107 atoms): 265 to 609 s each on 8 vCPUs (AMD EPYC, Intel Xeon).", "searches for saddles and their ends with a learned potential, and not DFT, 2 runs (107 atoms): 63 to 93 s each on one shared H100.", "rev-vdW-DF2 single point of a molecule in VASP, after a rough start in RPBE (2 atoms): 34 s on 8 vCPUs (AMD EPYC).", "RPBE single point of a molecule in VASP, after a rough start in RPBE (2 atoms): 20 s on 8 vCPUs (AMD EPYC).", "HSE06-D3(BJ) single point of a molecule in VASP, after a rough start in RPBE (2 atoms): 30 s on 8 vCPUs (AMD EPYC).", "rev-vdW-DF2 single point in VASP, after a rough start in RPBE, 2 runs (105 to 107 atoms): 123 to 125 s each on 16 vCPUs (AMD EPYC, Intel Xeon).", "RPBE single point in VASP, after a rough start in RPBE, 2 runs (105 to 107 atoms): 123 to 125 s each on 16 vCPUs (AMD EPYC).", "HSE06-D3(BJ) single point in VASP, after a rough start in RPBE, 2 runs (105 to 107 atoms): 193 to 210 s each on 32 vCPUs (AMD EPYC).", "r²SCAN+rVV10 force constants by finite differences in VASP, 2 runs (105 to 107 atoms): 2,265 to 2,517 s each on 32 vCPUs (AMD EPYC).", "r²SCAN+rVV10 force constants by finite differences in VASP (2 atoms): 263 s on 8 vCPUs (AMD EPYC)."]}